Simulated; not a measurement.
{"step": "CCCC* → CCC* + C*", "face": "CoSi₂(111)", "about": "Part of a survey of atoms and small clusters of C, B, Si and P, some with N or O, which a precursor or co-reactant might leave in the thermal atomic layer deposition of CoSi2 on itself. The slab was cut from the crystal at rev-vdW-DF2's lattice (a = 5.349 Å), and is 10.7 Å thick, with its lowest 50% of atoms held and Si outermost. In rev-vdW-DF2 it had the lowest surface energy of 18 endings of 9 low-index faces that aren't polar, each in its smallest cell, at chemical potentials midway between those of the film's equilibria with its two neighbouring solids. In rev-vdW-DF2's tests of this slab with Cl, CO and an adatom, a finer k-mesh than the energies' moved an energy of adsorption by up to 0.02 eV (1.6%), a wider cell (where the site was the same) by 0.01 eV (1.2%), and more held layers by 0.09 eV (7.5%), where the percentages are of those energies' mean size.", "method": "Plane-wave PAW DFT in our DFT code. rev-vdW-DF2 made the structures and vibrations, from starts that learned potentials proposed, and r²SCAN+rVV10, optB88-vdW and RPBE are single points on those structures. optB88-vdW is close kin to rev-vdW-DF2, so their agreement shows little, and RPBE has no dispersion, so it binds large fragments too weakly. A star marks what is adsorbed. Each fragment is alone in its cell on a clean face, where a film that grows is crowded and rough. Energies are electronic, with no zero-point energy unless they say so. The slab is Co36Si72, with its lowest 54 atoms held, in a cell of 1.12 nm² by 25 Å, with a dipole correction. Its k-mesh is 2×2 shifted for structures and 3×3 shifted for energies, which are extrapolated from a Gaussian smearing of 0.2 eV. Each energy had a search for lower electronic states. rev-vdW-DF2's also tested for a magnet, and the other methods have spin only where it found one. Wavenumbers are with the slab held still, so by the reduced mass the stretch of a bond to one of its atoms is too low, by up to about half where that atom is much the lighter. Reactants and products are each at their lowest found, and apart, from runs that aren't among those timed here. Atoms count as bonded within 1.22 times the sum of their covalent radii plus 0.1 Å, and hollows of different stacking aren't told apart.", "search": "The learned potential PET-MAD began 18 scans and 40 guesses with the bonds half made, and refined the lowest, which it also tried at 24 other places. Another learned potential climbed from 32 copies of the lowest tops. DFT tried 3 of the lowest paths, and a lower one may exist. Moves between sites and conformers are taken to be faster than the step. One calculator jumped between all these structures, which is the likely cause of any warning on its trajectory's energy.", "known_errors": ["Against 15 barriers of small molecules on Ru, Rh, Ir and NiAl, derived from measurements (three are those of functionals that match molecular beams, one of them RPBE), the mean absolute error was 0.41 eV (46% of the mean size) in rev-vdW-DF2, 0.50 (55%) in r²SCAN+rVV10, 0.35 (39%) in optB88-vdW and 0.16 (18%) in RPBE. On average rev-vdW-DF2 put the 7 from the gas 0.56 eV (77%) too low, the 5 splittings on the surface 0.29 eV (31%) too low and the 3 recombinations 0.28 eV (22%) too high. In rev-vdW-DF2, 29 differences between them of over 0.2 eV (0.87 on average) were 58% off, and 86% had the right sign. So rev-vdW-DF2 missed our pass mark (0.2 eV and 25%, with differences under 50% off and 85% right in sign). RPBE met it. Trends between faces are barely tested. No measured case had a halogen, a precursor or a large ligand, or was on Mo or a silicide.", "No measured case had B, Si, P, a bare cluster or a C–C scission, and the error in an energy of formation grows with each atom.", "A random 162 steps were searched again on PET-MAD alone, about three times as hard and from another seed. In rev-vdW-DF2 its top was over 0.1 eV lower (about 14% of a typical barrier) in 24, and that much higher in 11. Only 10 of the lower ones were converged saddles that lead to the products, and those were at most 0.5 eV lower.", "As a test of the program alone, VASP made r²SCAN+rVV10 single points on the same structures for 1099 steps of smaller fragments without spin. Its barriers differed from our DFT code's by a mean 0.004 eV (0.6% of their mean size), and by at most 0.03."], "outcome": "The top is a saddle that was converged on DFT's forces, with a negative curvature along its mode. DFT relaxations from its two sides gave the structures before and after it. Those could stop at 0.05 eV/Å, so either may be a shelf and no true minimum.", "top_above_the_reactants_eV": {"rev-vdW-DF2": 1.79, "r²SCAN+rVV10": 1.9, "optB88-vdW": 1.8, "RPBE": 1.87, "range": "0.11 eV, 6% of their mean size (0.11 eV without RPBE)"}, "reaction_energy_eV": {"rev-vdW-DF2": 1.35, "r²SCAN+rVV10": 1.45, "optB88-vdW": 1.35, "RPBE": 1.42, "range": "0.10 eV, 7% of their mean size (0.10 eV without RPBE)", "signs": "agree"}, "rates": {"about": "By transition-state theory, at kT/h over the highest in free energy of the top and the two sides, with no tunnelling, diffusion or count of equivalent paths. Where two fragments meet, a constant is per site, and is to be multiplied by both coverages. The adsorbate's atoms vibrate harmonically on a rigid slab, with imaginary modes and those under 50 cm⁻¹ raised to that, which understates the entropy of what is loosely bound.", "°C": [200, 300, 400], "forward": {"rev-vdW-DF2_zero_point_change_to_the_top_eV": -0.07, "rev-vdW-DF2_prefactor_over_the_top_at_300_°C_per_s": "9.9e+12", "log10_rate_constant_per_s": {"rev-vdW-DF2": [-5.4, -2.2, 0.1], "r²SCAN+rVV10": [-6.6, -3.1, -0.7], "optB88-vdW": [-5.5, -2.2, 0.1], "RPBE": [-6.3, -2.9, -0.5], "range": [1.2, 0.9, 0.8], "range_without_RPBE": [1.2, 0.9, 0.8]}}, "backward": {"rev-vdW-DF2_zero_point_change_to_the_top_eV": -0.02, "rev-vdW-DF2_prefactor_over_the_top_at_300_°C_per_s": "6.9e+12", "log10_rate_constant_per_s": {"rev-vdW-DF2": [8.4, 9.2, 9.7], "r²SCAN+rVV10": [8.3, 9.1, 9.7], "optB88-vdW": [8.2, 9.1, 9.6], "RPBE": [8.3, 9.1, 9.7], "range": [0.2, 0.1, 0.1], "range_without_RPBE": [0.2, 0.1, 0.1]}}}, "in_rev-vdW-DF2": {"apart": {"CCCC*": "C to 1 Co and 2 Si; C to 1 Co and 1 Si (×2); C to 2 Co and 2 Si", "C*": "C to 2 Co and 2 Si", "CCC*": "C to 2 Co and 2 Si; C to 1 Co and 2 Si (×2)"}, "along_the_path": {"before": {"eV_against_the_top_on_the_structures_mesh": -1.78, "parting_C3–C4_Å": 1.46, "bonded": "C to 1 Co and 2 Si; C to 1 Co and 1 Si (×2); C to 2 Co and 2 Si"}, "top": {"eV_against_the_top_on_the_structures_mesh": 0.0, "parting_C3–C4_Å": 2.24, "bonded": "C to 1 Co and 2 Si; C to 1 Co and 1 Si; C to 2 Co and 2 Si (×2)"}, "after": {"eV_against_the_top_on_the_structures_mesh": -0.42, "parting_C3–C4_Å": 3.33, "bonded": "C to 1 Co and 2 Si; C to 1 Co and 1 Si; C to 2 Co and 2 Si (×2)"}}, "at_the_top": {"bonds_to_the_slab_Å": {"C1–Si(s)": [1.89, 1.93], "C1–Co(s)": [2.03], "C2–Si(s)": [1.9], "C2–Co(s)": [1.96], "C3–Si(s)": [1.87, 2.25], "C3–Co(s)": [2.09, 2.09], "C4–Co(s)": [1.79, 1.94], "C4–Si(s)": [1.84, 1.97]}, "own_bonds_Å": {"C1–C2": 1.49, "C2–C3": 1.49}, "bader_charge_e": -4.53, "bader_charges_e": {"C1": -1.35, "C2": -0.72, "C3": -1.0, "C4": -1.46}, "work_function_eV": {"clean": 5.15, "with_it": 4.89}, "d_band_centre_of_the_bonded_atoms_when_clean_eV": -1.26, "largest_move_of_a_slab_atom_Å": 1.11, "wavenumbers_cm-1": "106 340 380 483 493 519 592 638 760 800 963 1040", "structure_Å": "C1 0.00 0.00 1.12; C2 1.48 0.08 1.00; C3 1.67 1.44 0.43; C4 3.84 1.47 -0.14; Co(s) 0.68 0.07 -0.79; Si(s) -0.13 1.87 0.68; Si(s) -1.21 -1.13 0.20; Si(s) 2.62 -1.21 0.18; Si(s) 2.58 0.95 -1.56; Co(s) 2.71 3.01 -0.48; Co(s) 4.46 -0.12 -0.66; Si(s) 4.71 2.86 0.71"}}, "doubts": ["Some of these results are doubtful; see the notes after them."], "notes_on_the_results": {"doubts": ["CCCC* moves an atom of the slab by 1.12 Å, so it doesn't simply lie on the face as that was cut.", "C* moves an atom of the slab by 1.04 Å, so it doesn't simply lie on the face as that was cut.", "CCC* moves an atom of the slab by 1.05 Å, so it doesn't simply lie on the face as that was cut.", "On a rigid slab the saddle has no imaginary mode, so its lowest one is left out of the rates.", "The top moves an atom of the slab by 1.11 Å, so it doesn't simply lie on the face as that was cut."]}, "run_times": ["a search for a fragment's poses with the learned potential PET-MAD (112 atoms): 618 s on 16 vCPUs (Intel Xeon).", "a search for a step's saddles with the learned potential PET-MAD (112 atoms): 585 s on 16 vCPUs (AMD EPYC).", "rev-vdW-DF2 search for a saddle and its ends in our DFT code, with the learned potential PET-MAD choosing the steps, 2 runs (112 atoms): 453 to 768 s each on 16 vCPUs (Intel Xeon).", "rev-vdW-DF2 relaxation of a slab in our DFT code (108 atoms): 32 s on 16 vCPUs (AMD EPYC).", "rev-vdW-DF2 single point on a slab in our DFT code, with a search for lower electronic states, 3 runs (108 to 112 atoms): 21 to 344 s each on 16 vCPUs (AMD EPYC).", "r²SCAN+rVV10 single point on a slab in our DFT code, with a search for lower electronic states, 2 runs (108 to 112 atoms): 135 to 146 s each on 16 vCPUs (AMD EPYC).", "optB88-vdW single point on a slab in our DFT code, with a search for lower electronic states, 2 runs (108 to 112 atoms): 38 to 59 s each on 16 vCPUs (AMD EPYC).", "RPBE single point on a slab in our DFT code, with a search for lower electronic states, 2 runs (108 to 112 atoms): 31 to 67 s each on 16 vCPUs (AMD EPYC, Intel Xeon).", "searches for saddles and their ends with a learned potential, and not DFT (112 atoms): 21 s on one shared H100.", "rev-vdW-DF2 force constants of an adsorbate by finite differences in our DFT code (112 atoms): 458 s on 16 vCPUs (Intel Xeon)."]}